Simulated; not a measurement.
{"step": "Rh(cod)* → Rh* + cod*", "abbreviations": {"cod": "1,5-cyclooctadiene, C8H12"}, "face": "Rh(111)", "about": "Part of a network of reactions for the thermal atomic layer deposition of Rh on itself. The slab was cut from the crystal at rev-vdW-DF2's lattice (a = 3.811 Å), and is 6.6 Å thick, with its lowest 50% of atoms held. In rev-vdW-DF2's tests of this slab with Cl, CO and an adatom, a finer k-mesh than the energies' moved an energy of adsorption by up to 0.01 eV (0.6%), a wider cell (where the site was the same) by 0.04 eV (2.1%), and more held layers by 0.06 eV (3.0%), where the percentages are of those energies' mean size. The clean slab has no moment in rev-vdW-DF2, but r²SCAN+rVV10 has a magnetic state that is 3 meV an atom lower, which isn't used.", "method": "Plane-wave PAW DFT in our DFT code. rev-vdW-DF2 made the structures and vibrations, from starts that learned potentials proposed, and r²SCAN+rVV10, optB88-vdW and RPBE are single points on those structures. optB88-vdW is close kin to rev-vdW-DF2, so their agreement shows little, and RPBE has no dispersion, so it binds large fragments too weakly. A star marks what is adsorbed. Each fragment is alone in its cell on a clean face, where a film that grows is crowded and rough. Energies are electronic, with no zero-point energy unless they say so. The slab is Rh64, with its lowest 32 atoms held, in a cell of 1.01 nm² by 25 Å, with a dipole correction. Its k-mesh is 2×2 shifted for structures and 3×3 shifted for energies, which are extrapolated from a Gaussian smearing of 0.2 eV. Each energy had a search for lower electronic states. rev-vdW-DF2's also tested for a magnet, and the other methods have spin only where it found one. Wavenumbers are with the slab held still, so by the reduced mass the stretch of a bond to one of its atoms is too low, by up to about half where that atom is much the lighter. Reactants and products are each at their lowest found, and apart, from runs that aren't among those timed here. Atoms count as bonded within 1.22 times the sum of their covalent radii plus 0.1 Å, and hollows of different stacking aren't told apart.", "search": "The learned potential PET-MAD began 32 scans, and refined the lowest, which it also tried at 24 other places. Another learned potential climbed from 32 copies of the lowest tops. DFT tried 1 of the lowest paths, and a lower one may exist. Moves between sites and conformers are taken to be faster than the step. One calculator jumped between all these structures, which is the likely cause of any warning on its trajectory's energy.", "known_errors": ["Against 15 barriers of small molecules on Ru, Rh, Ir and NiAl, derived from measurements (three are those of functionals that match molecular beams, one of them RPBE), the mean absolute error was 0.41 eV (46% of the mean size) in rev-vdW-DF2, 0.50 (55%) in r²SCAN+rVV10, 0.35 (39%) in optB88-vdW and 0.16 (18%) in RPBE. On average rev-vdW-DF2 put the 7 from the gas 0.56 eV (77%) too low, the 5 splittings on the surface 0.29 eV (31%) too low and the 3 recombinations 0.28 eV (22%) too high. In rev-vdW-DF2, 29 differences between them of over 0.2 eV (0.87 on average) were 58% off, and 86% had the right sign. So rev-vdW-DF2 missed our pass mark (0.2 eV and 25%, with differences under 50% off and 85% right in sign). RPBE met it. Trends between faces are barely tested. No measured case had a halogen, a precursor or a large ligand, or was on Mo or a silicide.", "In all 26 whole reactions that were checked against tabulated enthalpies (of metal halides, carbonyls and RuO₄), all four methods put the way from the gaseous precursor to the film too far uphill, by a mean 1.6 to 1.9 eV a molecule (47% to 57% of the mean size). Their spread doesn't show this error, and how it's shared among the steps is unknown.", "A random 162 steps were searched again on PET-MAD alone, about three times as hard and from another seed. In rev-vdW-DF2 its top was over 0.1 eV lower (about 14% of a typical barrier) in 24, and that much higher in 11. Only 10 of the lower ones were converged saddles that lead to the products, and those were at most 0.5 eV lower.", "As a test of the program alone, VASP made r²SCAN+rVV10 single points on the same structures for 1099 steps of smaller fragments without spin. Its barriers differed from our DFT code's by a mean 0.004 eV (0.6% of their mean size), and by at most 0.03."], "outcome": "The top is a saddle that was converged on DFT's forces, with a negative curvature along its mode. DFT relaxations from its two sides gave the structures before and after it. Those could stop at 0.05 eV/Å, so either may be a shelf and no true minimum. It's the highest point of a path of several stages, not all of which DFT followed.", "top_above_the_reactants_eV": {"rev-vdW-DF2": 1.46, "r²SCAN+rVV10": 1.32, "optB88-vdW": 1.5, "RPBE": 2.2, "range": "0.88 eV, 54% of their mean size (0.18 eV without RPBE)"}, "reaction_energy_eV": {"rev-vdW-DF2": 0.93, "r²SCAN+rVV10": 0.78, "optB88-vdW": 1.02, "RPBE": 1.67, "range": "0.89 eV, 81% of their mean size (0.24 eV without RPBE)", "signs": "agree"}, "rates": {"about": "By transition-state theory, at kT/h over the highest in free energy of the top and the two sides, with no tunnelling, diffusion or count of equivalent paths. Where two fragments meet, a constant is per site, and is to be multiplied by both coverages. The adsorbate's atoms vibrate harmonically on a rigid slab, with imaginary modes and those under 50 cm⁻¹ raised to that, which understates the entropy of what is loosely bound.", "°C": [200, 300, 400], "forward": {"rev-vdW-DF2_zero_point_change_to_the_top_eV": -0.09, "rev-vdW-DF2_prefactor_over_the_top_at_300_°C_per_s": "1.1e+12", "log10_rate_constant_per_s": {"rev-vdW-DF2": [-2.6, 0.0, 1.8], "r²SCAN+rVV10": [-1.0, 1.3, 2.9], "optB88-vdW": [-3.0, -0.3, 1.5], "RPBE": [-10.4, -6.4, -3.7], "range": [9.4, 7.7, 6.6], "range_without_RPBE": [2.0, 1.6, 1.4]}}, "backward": {"rev-vdW-DF2_zero_point_change_to_the_top_eV": -0.02, "rev-vdW-DF2_prefactor_over_the_top_at_300_°C_per_s": "5.8e+12", "log10_rate_constant_per_s": {"rev-vdW-DF2": [7.2, 8.2, 8.9], "r²SCAN+rVV10": [7.1, 8.1, 8.8], "optB88-vdW": [7.8, 8.7, 9.3], "RPBE": [7.3, 8.3, 9.0], "range": [0.7, 0.6, 0.5], "range_without_RPBE": [0.7, 0.6, 0.5]}}}, "in_rev-vdW-DF2": {"apart": {"Rh(cod)*": "Rh to 3 Rh", "Rh*": "Rh to 3 Rh", "cod*": "C to 1 Rh (×4); H to 1 Rh"}, "along_the_path": {"before": {"eV_against_the_top_on_the_structures_mesh": -0.41, "parting_Rh1–C4_Å": 2.02, "bonded": "Rh to 3 Rh; C to 1 Rh (×3)"}, "top": {"eV_against_the_top_on_the_structures_mesh": 0.0, "parting_Rh1–C4_Å": 2.52, "bonded": "Rh to 3 Rh; C to 1 Rh (×4)"}, "after": {"eV_against_the_top_on_the_structures_mesh": -0.15, "parting_Rh1–C4_Å": 3.19, "bonded": "Rh to 3 Rh; C to 1 Rh (×4); H to 1 Rh"}}, "at_the_top": {"bonds_to_the_slab_Å": {"Rh1–Rh(s)": [2.42, 2.51, 2.58], "C2–Rh(s)": [2.12], "C4–Rh(s)": [2.31], "C12–Rh(s)": [2.14], "C14–Rh(s)": [2.21]}, "own_bonds_Å": {"Rh1–C4": 2.52, "C2–C4": 1.43, "C4–C6": 1.53, "C6–C9": 1.53, "C9–C12": 1.51, "C12–C14": 1.42, "C14–C16": 1.52, "C2–C19": 1.51, "C16–C19": 1.53}, "bader_charge_e": -0.12, "bader_charges_e": {"Rh1": 0.04, "C2": -0.08, "C4": -0.13, "C6": 0.04, "C9": 0.04, "C12": -0.09, "C14": -0.1, "C16": 0.06, "C19": 0.02}, "work_function_eV": {"clean": 5.43, "with_it": 3.95}, "d_band_centre_of_the_bonded_atoms_when_clean_eV": -1.77, "largest_move_of_a_slab_atom_Å": 0.38, "wavenumbers_cm-1": "74i 66 72 84 95 137 175 185 192 221 271 295 302 386 407 449 509 631 653 706 728 787 798 818 826 855 942 951 962 986 1021 1031 1123 1159 1175 1186 1189 1232 1240 1291 1294 1315 1328 1338 1349 1369 1387 1398 1417 1424 1444 2632 2760 2803 2846 2867 2871 2885 2891 2911 2914 2926 2952", "structure_Å": "Rh1 0.00 0.00 1.94; C2 3.29 -1.92 2.33; H3 4.09 -1.15 2.33; C4 1.98 -1.41 2.60; H5 1.99 -0.30 2.74; C6 1.02 -2.11 3.57; H7 0.39 -1.32 4.04; H8 1.63 -2.50 4.40; C9 0.03 -3.19 3.11; H10 -0.80 -2.71 2.56; H11 -0.43 -3.61 4.03; C12 0.50 -4.37 2.29; H13 -0.31 -5.11 2.19; C14 1.82 -4.90 2.24; H15 1.82 -6.01 2.12; C16 2.96 -4.46 3.14; H17 3.65 -5.31 3.21; H18 2.53 -4.33 4.15; C19 3.84 -3.25 2.80; H20 4.60 -3.58 2.04; H21 4.47 -3.05 3.69; Rh(s) -0.18 -1.70 0.01; Rh(s) -1.55 0.62 0.06; Rh(s) 1.25 0.66 -0.03; Rh(s) 2.50 -1.73 0.37; Rh(s) 1.19 -4.09 0.28"}}, "run_times": ["a search for a fragment's poses with the learned potential PET-MAD (85 atoms): 816 s on 16 vCPUs (AMD EPYC).", "a search for a step's saddles with the learned potential PET-MAD (85 atoms): 2,946 s on 16 vCPUs (AMD EPYC).", "rev-vdW-DF2 search for a saddle and its ends in our DFT code, with the learned potential PET-MAD choosing the steps (85 atoms): 447 s on 16 vCPUs (AMD EPYC).", "rev-vdW-DF2 relaxation of a slab in our DFT code (64 atoms): 27 s on 16 vCPUs (AMD EPYC).", "rev-vdW-DF2 single point on a slab in our DFT code, with a search for lower electronic states, 3 runs (64 to 85 atoms): 18 to 543 s each on 16 vCPUs (AMD EPYC).", "r²SCAN+rVV10 single point on a slab in our DFT code, with a search for lower electronic states, 2 runs (64 to 85 atoms): 101 to 237 s each on 16 vCPUs (AMD EPYC).", "optB88-vdW single point on a slab in our DFT code, with a search for lower electronic states, 2 runs (64 to 85 atoms): 40 to 60 s each on 16 vCPUs (AMD EPYC).", "RPBE single point on a slab in our DFT code, with a search for lower electronic states, 2 runs (64 to 85 atoms): 29 to 58 s each on 16 vCPUs (AMD EPYC).", "searches for saddles and their ends with a learned potential, and not DFT (85 atoms): 23 s on one shared H100.", "rev-vdW-DF2 force constants of an adsorbate by finite differences in our DFT code, 4 runs (85 atoms): 563 to 739 s each on 16 vCPUs (AMD EPYC)."]}